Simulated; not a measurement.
{"formula": "Li2ZnGe", "space_group": "F-43m", "property": "the gap in a hybrid made for molecules, with unscreened exchange at long range", "method": {"name": "a long-range corrected hybrid, starting from the crystal as relaxed in r²SCAN", "program": "dft", "settings": {"hybrid": "LC-wPBE"}, "run_in": "LC-ωPBE", "as_run": ["The DFT code calculated the crystal as relaxed in r²SCAN, with no atom moved, in LC-ωPBE, which has no exact exchange at short range and 100% at long range, on PBE."], "in_general": "CAM-B3LYP (Yanai et al., 2004) and LC-ωPBE (Vydrov and Scuseria, 2006) lack a crystal's screening. Spin–orbit coupling and zero-point motion are left out. Allowing for those, in our tests CAM-B3LYP's gaps were 1 to 3 eV too wide in semiconductors and main-group oxides, and LC-ωPBE's 4 to 5, reaching 5 and 7 with partly filled d shells. CAM-B3LYP was within about 1 eV in alkali halides and alkaline-earth fluorides. The DFT code gives the levels and the moments. Our own scripts find the band edges, taking levels between the k-mesh's points from a like hybrid of shorter range."}, "notes": ["The DFT code calculated the crystal as relaxed in r²SCAN, with no atom moved, in LC-ωPBE, which has no exact exchange at short range and 100% at long range, on PBE."], "structure": {"cell": {"a": 6.099}, "sites": [["Li", "4a", 0, 0, 0], ["Li", "4c", 0.25, 0.25, 0.25], ["Zn", "4b", 0.5, 0.5, 0.5], ["Ge", "4d", 0.75, 0.75, 0.75]], "relaxed_in": "r²SCAN", "starting_structure": "a measured one from the Crystallography Open Database"}, "values": {"band_gap_by_LC-ωPBE_in_eV": 3.92}, "notes_on_the_results": {"notes": ["Band gap (LC-ωPBE): 3.92 eV, indirect, from Γ to X. The least direct gap is 5.25 eV, at Γ. r²SCAN's own gap is 0.29 eV, and its least direct gap is 0.97 eV."]}, "run_times": {"this_calculation": ["LC-ωPBE single point (4 atoms, 7×7×7 k-mesh): 34 s on 16 vCPUs (Intel Xeon).", "The DFT code, double-range-separated hybrid single point with band energies (4 atoms, 7×7×7 k-mesh, bands at 3 k-points): 63 s on 16 vCPUs (Intel Xeon).", "Together these used 26 vCPU-minutes."]}}